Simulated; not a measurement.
{"formula": "Ca6Co5O15", "space_group": "C2", "property": "magnetic ground state among collinear orders", "method": {"name": "r²SCAN+U (U = 2.3 eV on Co)", "program": "dft", "known_error": "On oxides and halides with a U in our tests, it told rightly whether a magnet has a net moment or is an antiferromagnet in 158 of 184, missed measured ordered moments by 0.3 μB on average, and gave an order to 10 of 11 that really have none. Its competing phases and elements may have used any of our builds. Put on one zero, their energies agreed within 0.13 meV per atom in nine of ten, but about one magnetic run in fifty ended in another state."}, "notes": ["The moments are spins alone, and a site's is that within a sphere whose radius is about 0.4 of its atom's shortest bond.", "A label such as Co1 counts that element's sites, in the structure's order.", "In our tests on oxides, the gap in r²SCAN with a U missed measured ones by 0.5 eV on average, and was about as often too wide as too narrow.", "With a U, an order of the d orbitals can distort a crystal far more than it really does."], "caution": "Some of these results are doubtful; see the notes after them.", "values": {"magnetic_order": "ferrimagnetic", "kind_of_order_is_decided_in_this_method": false, "net_moment_μB_per_formula_unit": 1.0, "magnetisation_T": 0.04, "site_moments_μB": {"Co1": -0.97, "Co3": 0.95, "O5": -0.05, "O6": 0.06, "O2": -0.06}, "list_of_orders": [{"order": "the ground state's order (spins opposed in all of the Co1–Co3 pairs at 2.47 Å, none of the Co3–Co3 pairs at 5.29 Å and none at 5.38 Å)", "energy_meV_per_magnetic_atom": -3.9}, {"order": "spins opposed in all of the Co1–Co3 pairs at 2.47 Å, none of the Co3–Co3 pairs at 5.29 Å and all at 5.38 Å", "energy_meV_per_magnetic_atom": -3.9}, {"order": "spins opposed in all of the Co1–Co3 pairs at 2.47 Å, all of the Co3–Co3 pairs at 5.29 Å and all at 5.38 Å", "energy_meV_per_magnetic_atom": -3.8}, {"order": "parallel spins", "energy_meV_per_magnetic_atom": 0}]}, "structure": {"cell": {"a": 9.75, "b": 9.067, "c": 6.657, "beta": 95.07}, "sites": [["Ca", "2a", 0, 0, 0], ["Ca", "2b", 0, 0.8336, 0.5], ["Ca", "4c", 0.1503, 0.2978, 0.809], ["Ca", "4c", 0.1806, 0.4646, 0.3554], ["Co", "2a", 0, 0.6395, 0], ["Co", "4c", 0.0994, 0.1443, 0.4], ["Co", "4c", 0.202, 0.6432, 0.8017], ["O", "2b", 0, 0.3052, 0.5], ["O", "4c", 0.0388, 0.5289, 0.7813], ["O", "4c", 0.0737, 0.7903, 0.8432], ["O", "4c", 0.08, 0.0628, 0.6605], ["O", "4c", 0.1224, 0.2378, 0.1479], ["O", "4c", 0.1917, 0.6127, 0.0712], ["O", "4c", 0.194, 0.9846, 0.2818], ["O", "4c", 0.2156, 0.7125, 0.5341]], "relaxed_in": "r²SCAN+U (U = 2.3 eV on Co)", "starting_structure": "a guess, made by putting other elements into another crystal's structure, and relaxing or resizing it with learned potentials"}, "ground_state": {"method": "r²SCAN+U", "program": "dft", "energy_above_hull_meV_per_atom": 35}, "notes_on_the_results": {"notes": ["By their coarse meshes of k-points, the list's energies can be several meV off.", "The crystal's relaxation began in space group R32 with 26 atoms in the primitive cell, and didn't keep that symmetry.", "The magnetic order is undecided, since the lowest states are too close to rank with confidence. One of them has opposed spins and no net moment, and the values are for another. Spins are opposed in all of the Co1–Co3 pairs at 2.47 Å.", "This is the lowest state found from 16 collinear starts. The list's distances and energies, per magnetic atom, are from rougher runs with fewer k-points, on the structure relaxed from parallel spins. With the two compared states relaxed and with the full k-points, this state lies 4.0 meV per magnetic atom below parallel spins. The list leaves out further states, from −3.7 up. The atoms that count as magnetic here are 3/5 of the Co.", "The electrons with a U may settle in several states, and this is the lowest that a search found in this cell. The orbitals with a U have less symmetry than the starting structure, and the atoms were free to follow. A run that starts from free atoms' orbitals, with high parallel spins, ends instead in a metal with moments of 3.2 μB. That lies 140 meV per atom above the lowest state that a search of the orbitals finds, with both on a starting guess that a learned potential had relaxed and DFT hadn't."]}}